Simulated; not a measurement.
{"formula": "CsFeF3", "space_group": "C2/c", "property": "refractive index and optical absorption", "method": {"name": "r²SCAN+U by independent particles, moved to HSE06's gap, without excitons, local fields, phonons or spin–orbit coupling", "program": "dft", "known_error": "We have no test on magnets, and in our tests on 54 other crystals with direct gaps over 1.2 eV, it missed the refractive index measured below the gap by 3% on average."}, "notes": ["In a magnet one shift for all transitions is crude, and those within an ion's own shell, which colour many such crystals, are missing.", "The onsets share the error of HSE06's gap. In our tests on 44 magnetic insulators of 3d metals, HSE06 missed the measured gap, mostly an edge of absorption, by 0.7 eV on average, and was usually too wide.", "The remaining notes are on the crystal's structure and ground state.", "In our tests on five chlorides and bromides, the gap in r²SCAN with a U was up to 1.5 eV too narrow. We have tested no fluoride, whose gap may be several eV too narrow.", "r²SCAN+U can choose the wrong magnetic order, or give one to a crystal that really has none.", "With a U, an order of the d orbitals can distort a crystal far more than it really does."], "caution": "Some of these results are doubtful; see the notes after them.", "values": {"refractive_index_at_long_wavelengths": 1.59, "electronic_permittivity": 2.51, "refractive_index_at_589_nm": 1.6, "birefringence_at_long_wavelengths": 0.005, "birefringence_at_589_nm": 0.005, "abbe_number": 67, "onset_of_direct_absorption_at_1_per_μm_eV": 6.03, "onset_above_band_gap_eV": 1.99, "onset_of_direct_absorption_at_10_per_μm_eV": 7.34, "direct_absorption_at_589_nm_per_μm": 0, "efficiency_of_an_ideal_solar_cell_0.5_μm_thick_by_direct_absorption_percent": 0.0}, "structure": {"cell": {"a": 6.135, "b": 10.73, "c": 14.889, "beta": 90.57}, "sites": [["Cs", "4e", 0, 0.0062, 0.25], ["Cs", "8f", 0.0036, 0.3315, 0.5962], ["Fe", "4a", 0, 0, 0], ["Fe", "8f", 0.0025, 0.3375, 0.1522], ["F", "4e", 0, 0.4827, 0.25], ["F", "8f", 0.0031, 0.1682, 0.0777], ["F", "8f", 0.2144, 0.2673, 0.2443], ["F", "8f", 0.2371, 0.0791, 0.9249], ["F", "8f", 0.2391, 0.4151, 0.419]], "relaxed_in": "r²SCAN+U (U = 2.5 eV on Fe)", "starting_structure": "a measured one from the Crystallography Open Database"}, "ground_state": {"method": "r²SCAN+U", "program": "dft", "energy_above_hull_meV_per_atom": 0, "magnetic_order": "ferrimagnetic"}, "notes_on_the_results": {"notes": ["Every transition is moved up by 0.69 eV, which makes the least direct gap 4.07 eV, as in HSE06. The band gap in HSE06 is 4.05 eV, and without phonons nothing is absorbed between the two.", "The transition across r²SCAN+U's least direct gap, at Γ, is forbidden or nearly so: its Kane energy 2|p|²/m is under 0.01 eV. No transition at that point up to 3.0 eV higher has a mean Kane energy of 1 eV.", "Direct absorption that is under 1 per μm, but can still matter in a thick piece, begins at the least direct gap of 4.07 eV.", "Some polarisation reaches 1 per μm at 4.11 eV, but from 4.66 to 6.02 eV none does, and only at 6.23 eV do they all. The first polarisation lies at 17° from c and the last along b, 90° apart. In between, the strongest absorption falls back to 0.00 per μm, at 5.12 eV.", "Up to 11 eV, the mean ε₂, smoothed, has a peak of 0.37 at 7.1 eV.", "A weaker band lies below the main absorption, and the onset at 1 per μm may be either's.", "The remaining notes are on the crystal's structure and ground state.", "The crystal's relaxation began in space group P6_3/mmc with 30 atoms in the primitive cell, and didn't keep that symmetry."]}, "run_times": {"this_property": ["HSE06 single point with band energies (30 atoms, 12 k-points, bands at 4 k-points, spin-polarised): 2.0 min on 16 vCPUs (AMD EPYC).", "r²SCAN+U single point with independent-particle optics, 2 runs (30 atoms, 80 k-points, spin-polarised): 2.5 min (1 k-point for the optics, 80 empty bands) and 61 min (130 empty bands) on 16 vCPUs (AMD EPYC).", "Together these used 18 vCPU-hours."]}}